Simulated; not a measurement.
{"title": "On amorphous Al₂O₃ with 7.2 F per nm², one Al atom takes 2 CO", "sort": "ligand addition", "process": "A model of a step in thermal atomic layer etching. Materials and reagents are varied systematically, so this pair needn't be a known or workable etch.", "surface": "amorphous Al₂O₃ with 7.2 F per nm². The reacting atom is one of the top Al atoms, chosen for its bonds to F. It starts with 2 O and 2 F as neighbours, of which 1 F is terminal.", "notation": "Each energy is that of its equation's right side less the left, so it's negative where energy is released. What isn't in square brackets is a gas.", "series": [{"series": "On fluorides and fluorinated surfaces, a metal atom takes 2 CO", "what_changes": "the surface", "here": "amorphous Al₂O₃ with 7.2 F per nm²"}, {"series": "On surfaces of Al₂O₃ that end in a halide, a metal atom takes 2 CO", "what_changes": "the face or the site", "here": "amorphous Al₂O₃ with 7.2 F per nm²"}, {"series": "On amorphous Al₂O₃ with 7.2 F per nm², one Al atom takes 2 of a neutral base", "what_changes": "the ligand", "here": "CO"}, {"series": "On amorphous Al₂O₃ with 7.2 F per nm², one Al atom takes one CO after another", "what_changes": "their number", "here": 2}], "method": {"slab": "The slab was cut from a glass that the learned potential PET-MAD-S 1.6 quenched from the melt, and that r²SCAN+rVV10 relaxed to zero stress. Its lower part is held, and carries three split water molecules. That potential placed the water, and annealed the slab, and r²SCAN+rVV10 then chose among several forms. The top's F atoms took the places of the hydroxyls from four split water molecules. A search with that potential then led to a lower form of its top, which DFT confirmed and relaxed. For this record DFT relaxed all but the 52 held atoms of the slab's 103 (Al₃₆H₆O₅₃F₈), in a periodic cell of 10.36 by 10.70 Å at 90° (1.11 nm²) that is 30 Å high.", "dft": "Plane-wave PAW DFT in our DFT code, with a cutoff of 570 eV (around which the plane waves fade out), the Γ point alone, Gaussian smearing of 0.02 eV and a dipole correction. Each gas is one molecule in a box, at the same cutoff. Structures were converged on r²SCAN+rVV10's own forces, to 0.03 eV/Å unless a doubt says otherwise, by our optimiser, in which a learned potential only chooses the next point. Each energy is then a single point with a search for lower electronic states, magnetic ones included. The values in HSE06-D3(BJ), rev-vdW-DF2, RPBE and ωB97M-V are such single points on r²SCAN+rVV10's structures, and not those methods' own minima or saddles. RPBE has no dispersion term, so can put a state that dispersion binds, as it does a large adsorbed molecule, far too high.", "search": "Each changed surface was searched with the potential PET-MAD-S 1.6, learned from r²SCAN without spin, with D3(BJ) added, in 288 to 576 relaxations from random starts, short hot dynamics, ligands placed anew and hops of anions. Only forms in which every ligand is whole and bonded to the reacting atom, and no other metal atom has moved by over 1.6 Å, were counted. Those counts include a deeper search, from new starts and with more moves of anions, for the surface with 2 CO on its Al atom and the surface without its Al atom and 3 F. Molecules' shapes and spins were searched with the learned potential OrbMol-v2. DFT relaxed the lowest one or few of each, and its own lowest is given. A lower form may exist."}, "known_errors": ["This sort of step hasn't been checked against measurements on surfaces.", "A search with twice the effort and another seed led DFT to a form of one of the changed surfaces over 0.1 eV lower in 11 of 46 repeated cases (by up to 1.33 eV). Those repeats were made without any deeper search. On halides, slabs with 1.5 to 2.1 times the atoms changed 12 cases' energies by 0.076 eV on average (2.1% of their mean size), and by at most 0.22. VASP, on the same structures and where it found the same total moments, changed 26 cases' energies by 0.035 eV on average (1.3% of their mean size), and by at most 0.18. A finer k-mesh changed 24 cases' energies by 0.007 eV on average (0.2% of their mean size), and by at most 0.08.", "With two or more ligands on the atom, one search alone can miss a far lower form. ", "Molecules and crystals passed our check of the changes between like cases, against measured or tabulated enthalpies, which include the vibrations that these energies lack. r²SCAN+rVV10's mean errors, with their shares of the enthalpies' mean size, were 0.17 eV (5%) for 19 sublimations of halides, 0.10 eV (9%) for 13 gaseous dimers and adducts, 0.31 eV (33%) for 9 gas reactions that each exchange two to four F for Cl (half of it from InF₃ alone) and 0.33 eV (35%) for 4 reactions that form gaseous acetylacetonates. In the first two groups its values mostly lie above the enthalpies. On r²SCAN+rVV10's structures the four shares were 4, 8, 50 and 52% in HSE06-D3(BJ); 11, 10, 39 and 46% in rev-vdW-DF2; 43, 42, 41 and 53% in RPBE; 4, 5, 35 and 24% in ωB97M-V.", "Energies are electronic ones, extrapolated to no smearing, with no zero-point, thermal or entropy terms and no spin–orbit coupling. They hold for this slab and coverage, and the slab's size wasn't varied for this case.", "These are differences between minima. No barrier was calculated, nor any decomposition of the ligands, and each gas is the one written molecule, though some would condense or form larger ones."], "doubts": ["This is one patch of 1.1 nm² of one glass, whose sites differ from each other and from other patches'."], "values": [{"quantity": "energy to take up the last ligand", "definition": "[the surface with 1 CO on its Al atom] + CO → [the surface with 2 CO on its Al atom]", "eV": {"r²SCAN+rVV10": 0.35, "HSE06-D3(BJ)": 0.52, "rev-vdW-DF2": 0.56, "RPBE": 1.17, "ωB97M-V": 0.59}, "agreement": "The 4 methods with dispersion agree on the sign, and span 0.24 eV, or 69% of r²SCAN+rVV10's value. RPBE, without dispersion, has the same sign as r²SCAN+rVV10."}, {"quantity": "energy for the atom to leave with its ligands", "definition": "[the surface with 2 CO on its Al atom] → [the surface without its Al atom and 3 F] + AlF₃(CO)₂", "eV": {"r²SCAN+rVV10": 2.1, "HSE06-D3(BJ)": 1.84, "rev-vdW-DF2": 1.37, "RPBE": -0.52, "ωB97M-V": 1.89}, "agreement": "The 4 methods with dispersion agree on the sign, and span 0.73 eV, or 35% of r²SCAN+rVV10's value. RPBE, without dispersion, has the opposite sign to r²SCAN+rVV10."}, {"quantity": "energy for the atom to leave as its plain halide", "definition": "[the starting surface] → [the surface without its Al atom and 3 F] + AlF₃", "eV": {"r²SCAN+rVV10": 3.32, "HSE06-D3(BJ)": 3.21, "rev-vdW-DF2": 2.76, "RPBE": 1.75, "ωB97M-V": 3.16}, "agreement": "The 4 methods with dispersion agree on the sign, and span 0.56 eV, or 17% of r²SCAN+rVV10's value. RPBE, without dispersion, has the same sign as r²SCAN+rVV10."}, {"quantity": "energy of the whole removal from this site", "definition": "[the starting surface] + 2 CO → [the surface without its Al atom and 3 F] + AlF₃(CO)₂", "eV": {"r²SCAN+rVV10": 2.15, "HSE06-D3(BJ)": 2.14, "rev-vdW-DF2": 1.78, "RPBE": 1.04, "ωB97M-V": 2.19}, "agreement": "The 4 methods with dispersion agree on the sign, and span 0.41 eV, or 19% of r²SCAN+rVV10's value. RPBE, without dispersion, has the same sign as r²SCAN+rVV10."}], "notes": ["In the search for the surface with 1 CO on its Al atom, the learned potential met a form 0.27 eV below its own lowest, in which a ligand was no longer bonded to the reacting atom, and which DFT didn't calculate. That form was passed over, so the state may be metastable.", "With 1 CO, 1 of the surface's own F has gone to a new site, and that state's energy includes this, on which the methods can differ much.", "In the search for the surface with 2 CO on its Al atom, the learned potential met a form 0.88 eV below its own lowest, in which a ligand was no longer bonded to the reacting atom, and which DFT didn't calculate. That form was passed over, so the state may be metastable.", "With 2 CO, 1 of the surface's own O has changed site. That state's energy includes this, on which the methods can differ much.", "With 2 CO, the Al atom has moved 4.5 Å from its site.", "In r²SCAN+rVV10 the last CO's uptake costs energy. Only forms that hold it on this Al atom were counted, so that state may be a forced one, whose energy includes the cost of opening the site, or a lower form was missed. The bonds that tie the atom to the surface fall from 5 to 4."], "states": {"about": "All of these are r²SCAN+rVV10's, unless a key names another method. An atom's number is its place in the cell, and a bonded neighbour is any atom within about 1.3 times the sum of the covalent radii. A slab's gap and edges are those of the whole thin slab at its k-points, surface states and underside included, so they aren't the material's own. Where a molecule has no bound empty level, its LUMO is a state of its box. The dipole is the whole cell's, and is positive where its positive end is on top. Numbers differ from state to state. Positions are those of the reacting atom, its ligands and their bonded neighbours, or of the atoms around a vacancy, with the vacuum along +z.", "each": [{"state": "the starting surface", "formula": "Al₃₆H₆O₅₃F₈", "bonded_neighbours_Å": {"Al84": "F101 1.64, F100 1.75, O86 1.78, O87 1.80"}, "bonds_that_tie_it_to_the_surface_Å": {"Al84": [1.75, 1.78, 1.8]}, "bader_charges_e": {"Al84": 2.6}, "gap_eV": {"r²SCAN+rVV10": 4.63, "HSE06-D3(BJ)": 5.66}, "band_edges_from_the_vacuum_eV": {"r²SCAN+rVV10": {"highest_filled": -8.27, "lowest_empty": -3.63}, "HSE06-D3(BJ)": {"highest_filled": -9.13, "lowest_empty": -3.47}}, "dipole_e_Å": -1.2, "positions_Å": "Al84 7.92 0.13 15.73; O86 7.71 1.89 15.75; O87 6.61 -0.63 14.77; F100 9.49 0.29 14.96; F101 8.12 -0.68 17.14"}, {"state": "the surface with 1 CO on its Al atom", "formula": "Al₃₆CH₆O₅₄F₈", "other_starts_relaxed_by_dft_lie_higher_by_eV": [0.0, 0.08, 0.21], "bonded_neighbours_Å": {"Al84": "F100 1.81, O87 1.81, O86 1.82, O70 1.92, O74 2.11, C104 2.37"}, "bonds_that_tie_it_to_the_surface_Å": {"Al84": [1.81, 1.81, 1.82, 1.92, 2.11]}, "ligands'_bonds_to_metal_atoms_Å": ["CO: C104–Al84 2.37"], "rise_from_its_starting_place_Å": -1.14, "bader_charges_e": {"Al84": 2.6, "C104": 1.15, "sum over the ligands": 0.01}, "gap_eV": {"r²SCAN+rVV10": 4.61, "HSE06-D3(BJ)": 5.66}, "dipole_e_Å": -1.18}, {"state": "the surface with 2 CO on its Al atom", "formula": "Al₃₆C₂H₆O₅₅F₈", "other_starts_relaxed_by_dft_lie_higher_by_eV": [0.06, 0.28], "bonded_neighbours_Å": {"Al84": "F100 1.74, F85 1.82, O77 1.84, O69 1.86, C104 2.16, C106 2.25"}, "bonds_that_tie_it_to_the_surface_Å": {"Al84": [1.74, 1.82, 1.84, 1.86]}, "ligands'_bonds_to_metal_atoms_Å": ["CO: C104–Al84 2.16", "CO: C106–Al84 2.25"], "rise_from_its_starting_place_Å": 0.1, "bader_charges_e": {"Al84": 2.6, "C104": 1.08, "C106": 1.14, "sum over the ligands": -0.03}, "gap_eV": {"r²SCAN+rVV10": 2.83, "HSE06-D3(BJ)": 4.16}, "band_edges_from_the_vacuum_eV": {"r²SCAN+rVV10": {"highest_filled": -6.52, "lowest_empty": -3.69}, "HSE06-D3(BJ)": {"highest_filled": -7.33, "lowest_empty": -3.17}}, "dipole_e_Å": -0.24, "positions_Å": "O69 12.87 3.70 14.95; O77 10.44 2.94 14.26; Al84 11.41 2.96 15.83; F85 9.85 2.48 16.64; F100 11.76 1.28 15.51; C104 10.99 4.77 16.93; O105 10.75 5.61 17.63; C106 12.69 2.44 17.60; O107 13.40 2.03 18.35"}, {"state": "CO", "formula": "CO", "bader_charges_e": {"C1": 1.21}}, {"state": "the surface without its Al atom and 3 F", "formula": "Al₃₅H₆O₅₃F₅", "other_starts_relaxed_by_dft_lie_higher_by_eV": [0.28, 0.71], "bonded_neighbours_Å": {"O84": "Al82 1.69, Al75 1.70", "Al82": "O74 1.68, O84 1.69, O53 1.78, O85 1.92", "Al72": "O74 1.68, O78 1.76, O70 1.80, O59 1.88", "O85": "Al60 1.76, Al51 1.79, Al82 1.92", "Al63": "O77 1.72, O52 1.79, O66 1.80, O48 1.81", "Al60": "O67 1.76, O85 1.76, O47 1.77, O48 1.79", "Al62": "O80 1.75, O67 1.79, O53 1.79, O69 1.83", "Al51": "O85 1.79, O38 1.80, O64 1.82, O59 1.85"}, "gap_eV": {"r²SCAN+rVV10": 4.07, "HSE06-D3(BJ)": 5.1}, "dipole_e_Å": -1.22, "positions_Å": "Al51 5.98 -0.50 11.75; Al60 8.16 1.92 12.06; Al62 6.11 3.45 13.72; Al63 11.06 1.40 13.57; Al72 7.09 -2.19 13.90; Al82 6.81 0.66 14.44; O84 8.17 1.27 15.23; O85 7.17 0.56 12.56"}, {"state": "AlF₃(CO)₂", "formula": "AlC₂O₂F₃", "bonded_neighbours_Å": {"Al1": "F3 1.66, F2 1.66, F4 1.66, C5 2.25, C7 2.25"}, "bader_charges_e": {"Al1": 2.6, "F2": -0.87, "F3": -0.87, "F4": -0.87, "C5": 1.16, "C7": 1.16}, "homo_lumo_gap_eV": {"r²SCAN+rVV10": 6.07, "HSE06-D3(BJ)": 7.7}, "positions_Å": "Al1 7.78 8.51 9.01; F2 6.64 7.48 8.38; F3 7.34 9.64 10.14; F4 9.36 8.41 8.51; C5 7.35 9.98 7.37; O6 7.14 10.72 6.55; C7 8.21 7.03 10.64; O8 8.42 6.29 11.46"}, {"state": "AlF₃", "formula": "AlF₃", "bonded_neighbours_Å": {"Al1": "F4 1.63, F3 1.63, F2 1.63"}, "bader_charges_e": {"Al1": 2.6, "F4": -0.87}}]}, "run_times": ["r²SCAN+rVV10 relaxation in our DFT code, with the learned potential PET-MAD choosing the steps, 14 runs (99 to 107 atoms): 34 to 123 s each on 16 vCPUs (AMD EPYC, Intel Xeon, Intel Xeon 6975P-C).", "r²SCAN+rVV10 single point in our DFT code, with a search for lower electronic states, 14 runs (99 to 107 atoms): 38 to 155 s each on 16 vCPUs (AMD EPYC, Intel Xeon).", "search for low forms with the learned potential PET-MAD and D3(BJ), 7 runs (99 to 107 atoms): 1,889 to 5,091 s each on 16 vCPUs (AMD EPYC, Intel Xeon).", "search for low forms with the learned potential PET-MAD and D3(BJ) (103 atoms): 2,153 s on 32 vCPUs (Intel Xeon).", "rev-vdW-DF2 single point in our DFT code, with a search for lower electronic states, 5 runs (99 to 107 atoms): 43 to 77 s each on 16 vCPUs (AMD EPYC, Intel Xeon).", "RPBE single point in our DFT code, with a search for lower electronic states, 5 runs (99 to 107 atoms): 21 to 43 s each on 16 vCPUs (AMD EPYC, Intel Xeon).", "HSE06-D3(BJ) single point in our DFT code, with a search for lower electronic states, 2 runs (99 to 103 atoms): 13 to 14 s each on one H200.", "ωB97M-V single point in our DFT code, with a search for lower electronic states, 2 runs (99 to 103 atoms): 22 to 26 s each on one H200.", "HSE06-D3(BJ) single point in our DFT code, with a search for lower electronic states, 3 runs (99 to 107 atoms): 209 to 328 s each on 16 vCPUs (AMD EPYC, Intel Xeon).", "ωB97M-V single point in our DFT code, with a search for lower electronic states, 3 runs (99 to 107 atoms): 527 to 563 s each on 16 vCPUs (AMD EPYC, Intel Xeon).", "search for a molecule's low forms with the learned potential OrbMol-v2, 3 runs (3 to 8 atoms): 7 to 28 s each on 8 vCPUs (AMD EPYC, Intel Xeon).", "r²SCAN+rVV10 relaxation of a molecule in our DFT code, with the learned potential OrbMol-v2 choosing the steps, 3 runs (2 to 8 atoms): 11 to 94 s each on 16 vCPUs (AMD EPYC, Intel Xeon).", "r²SCAN+rVV10 single point of a molecule in our DFT code, with a search for lower electronic states, 3 runs (2 to 8 atoms): 29 to 48 s each on 8 vCPUs (AMD EPYC).", "rev-vdW-DF2 single point of a molecule in our DFT code, with a search for lower electronic states, 3 runs (2 to 8 atoms): 18 to 24 s each on 8 vCPUs (AMD EPYC).", "RPBE single point of a molecule in our DFT code, with a search for lower electronic states, 3 runs (2 to 8 atoms): 10 to 14 s each on 8 vCPUs (AMD EPYC).", "HSE06-D3(BJ) single point of a molecule in our DFT code, with a search for lower electronic states, 2 runs (2 to 4 atoms): 18 to 20 s each on 8 vCPUs (AMD EPYC).", "ωB97M-V single point of a molecule in our DFT code, with a search for lower electronic states, 2 runs (2 to 4 atoms): 63 to 92 s each on 8 vCPUs (AMD EPYC).", "HSE06-D3(BJ) single point of a molecule in our DFT code, with a search for lower electronic states (8 atoms): 8 s on one H200.", "ωB97M-V single point of a molecule in our DFT code, with a search for lower electronic states (8 atoms): 12 s on one H200."]}